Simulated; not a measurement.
{"formula": "Li8Nb2O9", "space_group": "P-1", "property": "point defect", "of": {"defect": "Cl on O's site", "site": ["O", "2i", 0.4217, 0.364, 0.0563]}, "method": {"name": "HSE06 supercell at one k-point, with the atoms held where r²SCAN left them after a search in PBEsol, and corrected for its size", "program": "VASP 6.6.1, with our DFT code for the band gap and the permittivities, and pydefect 0.10.1 for the correction"}, "notes": ["Charges from +1 to −1 were calculated, in a supercell of 152 atoms whose images lie 8.8 Å apart. There, at one mean-value k-point, away from Γ, VASP relaxed 13 defect structures with PBEsol, and then, with r²SCAN, the best at each charge that the defect held. A relaxation stops, often at its first step in the second functional, once it is predicted to gain under 4 meV more in the first or 8 meV in the second, and that gain is counted. One that runs out of steps may have up to 50 meV left. The size correction (after Kumagai and Oba) uses a static permittivity of 18 to 21 by axis. Of three sites it is on the one that is lowest at a charge of +1, by 0.52 and 1.11 eV in PBEsol. Its other charges were started only there, and on another site its levels may differ. Of the 18 sites that O has, only three were calculated.", "Only the nearest neighbours are listed, so longer bonds may be left out.", "In such a compound of Nb, HSE06's gap may be too wide as well as too narrow, and the levels' depths err with it.", "The remaining notes are on the crystal's structure and ground state.", "In a wide-gap oxide of Ti, V, Nb, Ta, Mo or W, the gap in r²SCAN is typically 0 to 15% below the measured edge of absorption, by our tests."], "caution": "Some of these results are doubtful; see the notes after them.", "structure": {"cell": {"a": 5.845, "b": 8.763, "c": 15.144, "alpha": 87.15, "beta": 79.16, "gamma": 70.65}, "sites": [["Li", "2i", 0.0216, 0.1257, 0.0429], ["Li", "2i", 0.0672, 0.6216, 0.462], ["Li", "2i", 0.0913, 0.8776, 0.7368], ["Li", "2i", 0.0957, 0.4083, 0.1429], ["Li", "2i", 0.1705, 0.6239, 0.2383], ["Li", "2i", 0.1751, 0.8702, 0.5372], ["Li", "2i", 0.2056, 0.3732, 0.9605], ["Li", "2i", 0.2445, 0.909, 0.3459], ["Li", "2i", 0.2856, 0.6274, 0.0498], ["Li", "2i", 0.2897, 0.3758, 0.7625], ["Li", "2i", 0.3297, 0.1289, 0.4456], ["Li", "2i", 0.3684, 0.8394, 0.1599], ["Li", "2i", 0.416, 0.3789, 0.5235], ["Li", "2i", 0.4395, 0.8771, 0.9781], ["Li", "2i", 0.4496, 0.1246, 0.261], ["Li", "2i", 0.4741, 0.6589, 0.6483], ["Nb", "2i", 0.0065, 0.3735, 0.3498], ["Nb", "2i", 0.1413, 0.1245, 0.8565], ["Nb", "2i", 0.2426, 0.1274, 0.6385], ["Nb", "2i", 0.3924, 0.6237, 0.8553], ["O", "2i", 0.0229, 0.3555, 0.8567], ["O", "2i", 0.0367, 0.1369, 0.5546], ["O", "2i", 0.0422, 0.8739, 0.2523], ["O", "2i", 0.1005, 0.6342, 0.9404], ["O", "2i", 0.1034, 0.3764, 0.6574], ["O", "2i", 0.1302, 0.1431, 0.3436], ["O", "2i", 0.1462, 0.8877, 0.0629], ["O", "2i", 0.193, 0.6235, 0.7494], ["O", "2i", 0.2053, 0.3842, 0.4365], ["O", "2i", 0.2638, 0.8731, 0.8429], ["O", "2i", 0.2775, 0.6142, 0.5593], ["O", "2i", 0.3094, 0.3725, 0.2471], ["O", "2i", 0.3401, 0.113, 0.9437], ["O", "2i", 0.359, 0.8961, 0.643], ["O", "2i", 0.4217, 0.364, 0.0563], ["O", "2i", 0.4238, 0.1251, 0.7506], ["O", "2i", 0.4747, 0.8575, 0.441], ["O", "2i", 0.4882, 0.6059, 0.1558]], "relaxed_in": "r²SCAN", "starting_structure": "a calculated one from the Materials Project"}, "values": {"host_band_gap_eV": 4.94, "stable_charges": [1, 0], "further_charges_may_be_stable": true, "transition_levels": [{"charges": "+1/0", "above_valence_band_eV": 4.21, "below_conduction_band_eV": 0.73}]}, "ground_state": {"method": "r²SCAN", "program": "our DFT code", "energy_above_hull_meV_per_atom": 0, "magnetic_order": "none"}, "notes_on_the_results": {"notes": ["VASP then ran HSE06 on three of the defect's structures and on the perfect cell, with the atoms held. Those are the states that were stable in r²SCAN or might become so, and the hybrid hasn't tested any other charge. The valence-band top is the perfect cell's highest level, moved by r²SCAN's step from its k-point to the true top, and the gap of 4.9 eV is HSE06's by our DFT code.", "As the Fermi level rises through the gap, the defect's charge goes from +1 to 0. (+1/0) lies 4.21 eV above the valence-band top and 0.73 eV below the conduction-band bottom. No negative state was found to be stable in the gap (but no starting structure put a second electron into the first one's distortion).", "Counting from the valence-band top, the study from r²SCAN's energies, in the same gap, has (+1/0) at 3.95 eV. That study's energy at a charge of 0 isn't plain r²SCAN's, whose self-interaction tends to spread a carrier. The trapped electron's energy is taken from its orbital, as calculated in the same structure without that carrier.", "At a charge of +1, it has 5 Li at 2.22 to 2.44 Å and 1 Nb at 2.49 Å, where O had 1 Nb at 1.90 Å and 5 Li at 2.03 to 2.18 Å, and lies 0.3 Å off the site. At a charge of 0, with one unpaired electron and 78% of the atoms' spin on one Nb, it has 5 Li at 2.19 to 2.45 Å and 1 Nb at 2.46 Å, where O had 1 Nb at 1.90 Å and 5 Li at 2.03 to 2.18 Å, and lies 0.3 Å off the site.", "With self-interaction taken out, the study in r²SCAN traps an electron 0.99 eV from the conduction-band bottom, at a charge of 0. Methods can differ by half an eV or more on such a carrier, even on one structure.", "At a charge of −1 the extra electrons spread widely from each of the search's usual starting structures that settled in PBEsol, whose conduction band lies too low. So four distorted starting structures were relaxed again at a k-point where that band lies 0.14 eV higher. None gave a settled structure with those electrons localised in the gap. A DX centre isn't ruled out."], "on_the_method": {"known_error": "Twenty donors' levels were 0.13 eV from measured ones on average, but the eight deeper than 0.1 eV were 0.3 off and the worst 1.2."}}, "run_times": {"this_property": ["Our DFT code, r²SCAN single point (76 atoms, 16 k-points): 25 s on 4 vCPUs (Intel Xeon 6975P-C).", "Our DFT code, HSE06 single point with band energies (76 atoms, 12 k-points, bands at 3 k-points): 5.0 min on 32 vCPUs (Intel Xeon).", "Our DFT code, r²SCAN single point with band energies (76 atoms, 30 k-points, bands at 4 k-points): 11 s on 16 vCPUs (AMD EPYC).", "Our DFT code, r²SCAN DFPT Γ-point phonons, permittivity and Born charges with their ground state (76 atoms, 16 k-points, further k-points of its own for the field's response): 13 s on one H100 GPU.", "pydefect, finite-size charge corrections, 17 runs: 2 to 11 s each on 4 vCPUs, summing to 60 s.", "Its runs, timed or not, include those on the perfect crystal, and the semilocal search for the defect's structures."]}}